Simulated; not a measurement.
{"formula": "BaScSe3", "space_group": "C2/m", "property": "relaxed structure and formation energy", "method": {"name": "r²SCAN+rVV10", "program": "dft"}, "notes": ["A learned potential took the relaxation's first steps, and DFT finished it. No distortion of lower symmetry was looked for, except any that an order of spins or orbitals brings, so the crystal may be unstable against one.", "The hull is built from a list of measured and predicted phases of these elements, in the same method. Most of those were relaxed by a learned potential and then loosely by DFT, which in a few left the potential's cell as it was.", "In our tests the cohesive energies of 22 transition metals missed by 0.4 eV per atom on average, and a compound carries its elements' errors in proportion.", "A label such as Se1 counts that element's sites, in the structure's order.", "The formation energy is relative to bcc Ba, hcp Sc (ferromagnetic in r²SCAN+rVV10, unlike the real metal; the moments lower that metal by about 40 meV per Sc atom) and trigonal Se.", "Our list of phases has no other structure of this formula, so none was compared.", "The gap in r²SCAN+rVV10 is typically 20 to 30% too narrow, by our tests."], "values": {"formation_energy_eV_per_atom": -1.873, "energy_above_hull_meV_per_atom": 120, "cohesive_energy_eV_per_atom": 4.78, "band_gap_eV": 1.74, "gap_is_direct": false, "least_direct_gap_eV": 2.1, "density_g_per_cm3": 4.78, "volume_Å3_per_atom": 29.14, "magnetic_order": "none", "dimensions_of_bonding": 3, "is_polar": false, "nearest_neighbours_Å": {"Se–Se": 2.43, "Sc–Se": 2.53, "Ba–Se": 3.17}, "neighbours": {"Ba": "7 Se at 3.17 to 3.67 Å [1 more Se at 4.37 Å]", "Sc": "6 Se at 2.53 to 2.83 Å", "Se1": "3 Sc (1 at 2.62 and 2 at 2.83 Å) and 2 Ba at 3.48 and 3.67 Å", "Se2": "1 Sc at 2.53 Å and 3 Ba (1 at 3.17 and 2 at 3.28 Å)", "Se3": "1 Se at 2.43 Å, 2 Sc at 2.72 and 2.83 Å and 2 Ba at 3.19 Å"}, "shortest_distances_of_other_pairs_Å": {"Sc–Sc": 3.85}, "lowest_mixture_of_other_formulas": [{"formula": "BaSc2Se4", "space_group": "Pnma", "share_of_atoms": 0.7, "formation_energy_eV_per_atom": -2.143, "structure_is_by_analogy": true}, {"formula": "BaSe3", "space_group": "P-42_1m", "share_of_atoms": 0.2, "formation_energy_eV_per_atom": -1.266, "structure_is_from": "the Materials Project"}, {"formula": "BaSe", "space_group": "Fm-3m", "share_of_atoms": 0.1, "formation_energy_eV_per_atom": -2.395, "structure_is_from": "the Materials Project"}], "energy_above_that_mixture_meV_per_atom": 120}, "structure": {"cell": {"a": 13.872, "b": 5.635, "c": 7.784, "beta": 106.68}, "sites": [["Ba", "4i", 0.1118, 0, 0.349], ["Sc", "4i", 0.3442, 0, 0.0993], ["Se", "4i", 0.1518, 0, 0.9272], ["Se", "4i", 0.3489, 0, 0.4263], ["Se", "4i", 0.453, 0, 0.842]], "relaxed_in": "r²SCAN+rVV10", "before_relaxation": {"source": "a calculated one from the Alexandria database", "space_group": "C2/m", "cell": {"a": 14.586, "b": 5.595, "c": 7.832, "beta": 104.83}, "sites": [["Ba", "4i", 0.1248, 0, 0.3486], ["Sc", "4i", 0.3457, 0, 0.0982], ["Se", "4i", 0.1617, 0, 0.9399], ["Se", "4i", 0.3515, 0, 0.4276], ["Se", "4i", 0.4592, 0, 0.8418]]}}, "notes_on_the_results": {"notes": ["Through its 7 Se, Ba shares edges with 5 Ba and 5 Sc, and corners with 3 Sc. Through its 6 Se, Sc shares edges with 5 Ba and 3 Sc, and corners with 3 Ba and 2 Sc (Sc–Se–Sc 171°).", "No moments survive from a start with parallel spins.", "The band gap is indirect, from the zone-boundary point k = (0.5, 0.5, 0) to the zone-boundary point k = (1, 0, −0.5). The least direct gap lies at a point near k = (0.67, 0.11, −0.5). Here k is in the reciprocal axes of the conventional cell."], "on_the_method": {"known_error": "On compounds with a large volume per atom in our tests, it missed measured formation enthalpies by 0.06 eV per atom and volumes by 1.7% on average. Its competing phases and elements may have used any of our builds. Put on one zero, their energies agreed within 0.13 meV per atom in nine of ten, but about one magnetic run in fifty ended in another state."}}, "run_times": {"relaxation_and_ground_state": ["The learned potential PET-MAD, first guess at the structure, which DFT may not use (10 atoms): 14 s on 4 vCPUs (Intel Xeon).", "r²SCAN+rVV10 single point (10 atoms, 36 k-points, spin-polarised): 17 s on 4 vCPUs (AMD EPYC).", "r²SCAN+rVV10 single point (10 atoms, 135 k-points): 9 s on 16 vCPUs (AMD EPYC).", "r²SCAN+rVV10 relaxation (10 atoms, 36 k-points, 7 steps): 13 s on 16 vCPUs (AMD EPYC).", "r²SCAN+rVV10 single point with band energies, 2 runs (10 atoms, 36 k-points): 11 s (bands at 93 k-points) and 11 s (bands at 60 k-points) on 16 vCPUs (AMD EPYC).", "r²SCAN+rVV10 single point with band energies (10 atoms, 36 k-points, bands at 15 k-points): 12 s on 4 vCPUs (AMD EPYC).", "Together these used 15 vCPU-minutes."]}}